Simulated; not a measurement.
{"formula": "MgInSn4", "space_group": "P2_1/c", "property": "plasma frequency and Fermi velocity", "method": {"name": "r²SCAN", "program": "The DFT code and BoltzTraP2 26.3.1", "known_error": "In our tests on 28 metals, its plasma frequencies missed the measured ones by 13% in the median and were mostly too high, most of all in the magnets Fe and FeSn, at 1.7 and 2.6 times the measured."}, "notes": ["BoltzTraP2 interpolated the bands from 10621 irreducible k-points. The sums over the Fermi surface are at 300 K, without spin–orbit coupling. The plasma frequency is Drude's, unscreened. All electrons are taken to have one mean free path λ, which isn't calculated. Correlations that make electrons heavier are left out.", "The remaining notes are on the crystal's structure and ground state.", "r²SCAN puts grey tin, the reference for Sn, about 0.1 eV per atom too far below white tin, the metal (against the real difference in Mehl et al., arXiv:2010.07168). So a metal's formation energy can be about 0.1 eV too high for each Sn atom, as our fit to measured intermetallics also finds, with a wide scatter. That changes its energy above the hull only where elemental Sn is a competing phase."], "values": {"plasma_frequency_eV": 6.44, "rms_fermi_velocity_1e5_m_per_s": 9.8, "resistivity_times_mean_free_path_1e-16_ohm_m2": 12.4, "lowest_plasma_frequency_eV": 5.6, "highest_plasma_frequency_eV": 7.2, "resistivity_times_mean_free_path_along_best_axis_1e-16_ohm_m2": 10.2, "resistivity_times_mean_free_path_along_worst_axis_1e-16_ohm_m2": 16.0}, "structure": {"cell": {"a": 6.391, "b": 9.174, "c": 5.686, "beta": 107.43}, "sites": [["Mg", "2a", 0, 0, 0], ["In", "2b", 0.5, 0, 0], ["Sn", "4e", 0.0965, 0.1594, 0.5672], ["Sn", "4e", 0.3994, 0.661, 0.9439]], "relaxed_in": "r²SCAN", "starting_structure": "a calculated one from the Alexandria database"}, "ground_state": {"method": "r²SCAN", "program": "dft", "energy_above_hull_meV_per_atom": 177, "magnetic_order": "none"}, "notes_on_the_results": {"notes": ["The plasma frequency is 7.20 eV at 12° from c, 6.41 along b and 5.60 at 12° from the normal to the bc plane, with a root mean square of 6.44. On their own k-mesh, these sums have 0.44 states per eV and atom at the Fermi level.", "The resistivity times λ is 10.2 × 10⁻¹⁶ Ω m² at 11° from c, 12.4 along b and 16.0 at 11° from the normal to the bc plane, with a harmonic mean of 12.4."]}, "run_times": {"this_property": ["r²SCAN single point with band energies, 17 runs (12 atoms, 144 k-points): from 10 s (bands at 78 k-points) to 2.4 min (bands at 1,770 k-points) on 16 vCPUs (Intel Xeon), summing to 23 min.", "BoltzTraP2, band interpolation and Boltzmann transport, 4 runs (12 atoms): from 8 s (7 bands, 78 irreducible k-points) to 20 s (8 bands, 1,398 irreducible k-points) on 4 vCPUs (Intel Xeon), summing to 53 s.", "BoltzTraP2, band interpolation and Boltzmann transport, 2 runs (12 atoms, 8 bands): 36 s (3,870 irreducible k-points) and 6.8 min (10,621 irreducible k-points) on 32 vCPUs (AMD EPYC).", "Together these used 10 vCPU-hours."]}}